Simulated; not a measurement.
{"material": "amorphous C₆₁Si₃₉ at 2.719 g/cm³", "nominal_atomic_percent": {"C": 61.0, "Si": 39.0}, "how_its_cells_were_made": "Learned potentials (NEPs) cooled 6 melts of about 100 atoms (starting temperature 3500 to 4300 K) at 7.6 to 36 K/ps, at the stated density. Of several coolings of each, the amorphous one of lowest energy was annealed by the learned potential PET-MAD. The amorphous ones were 2 from NEP89 and 4 from the NEP fitted to PBEsol. VASP, in r²SCAN+rVV10 without spin, then relaxed each glass's atoms at 0 K. Springs hindered gas molecules from forming while it was hot. The density is an input. So fast a quench leaves far more dangling bonds than a real film has, and the composition may really crystallise or unmix.", "cell": "Number 6 of 6. One cell's values scatter about the glass's.", "atoms_in_the_cell": {"C": 61, "Si": 39}, "structure": {"method": "A learned potential's quench, last relaxed in r²SCAN+rVV10 by our DFT code.", "cubic_cell_side_angstrom": 10.374, "positions_angstrom": {"C": [[9.95, 3.27, 2.06], [2.61, 8.95, 3.93], [4.7, 4.16, 3.79], [0.41, 7.14, 2.53], [8.9, 1.24, 0.72], [7.82, 9.89, 5.62], [0.38, 3.36, 6.9], [7.01, 3.62, 1.15], [1.34, 2.64, 4.59], [8.84, 1.03, 3.88], [0.9, 6.05, 1.56], [3.26, 7.74, 4.31], [8.42, 1.38, 7.04], [7.77, 2.42, 7.67], [9.07, 10.33, 4.91], [1.83, 7.23, 8.53], [6.1, 7.66, 6.55], [8.46, 5.51, 6.85], [1.57, 4.09, 4.27], [0.82, 5.08, 5.14], [3.96, 5.58, 6.24], [2.91, 6.49, 3.57], [9.32, 0.0, 10.32], [4.15, 1.6, 10.14], [7.33, 8.92, 9.35], [3.22, 1.6, 7.41], [3.61, 4.25, 8.91], [8.54, 7.46, 4.29], [0.53, 2.42, 5.7], [7.51, 0.35, 6.65], [5.15, 7.69, 1.2], [0.95, 0.35, 2.16], [6.3, 2.03, 7.97], [6.87, 2.27, 4.82], [0.83, 0.06, 7.39], [2.7, 4.05, 1.45], [5.27, 0.68, 5.92], [6.15, 0.55, 7.17], [0.49, 7.75, 5.99], [0.93, 4.85, 6.67], [4.22, 9.03, 8.39], [5.3, 4.7, 6.56], [0.43, 6.83, 8.89], [2.63, 10.21, 4.55], [2.48, 9.78, 10.24], [5.52, 9.44, 2.7], [4.97, 9.18, 1.46], [3.81, 1.46, 2.52], [8.38, 6.54, 0.89], [5.68, 7.18, 2.53], [6.47, 5.86, 9.29], [5.58, 4.26, 1.27], [7.99, 2.12, 3.97], [3.48, 8.91, 6.98], [5.95, 8.25, 3.39], [9.32, 4.33, 9.58], [7.39, 4.88, 3.88], [1.15, 2.1, 9.86], [4.02, 6.88, 0.48], [8.4, 9.62, 9.74], [5.87, 1.26, 4.85]], "Si": [[1.19, 6.76, 4.44], [6.63, 5.95, 7.36], [3.51, 0.36, 8.88], [1.39, 1.8, 7.94], [3.52, 0.2, 6.11], [2.14, 1.21, 3.47], [3.1, 8.07, 9.63], [5.89, 1.63, 9.73], [0.99, 8.96, 2.9], [5.51, 0.86, 3.07], [4.61, 3.15, 7.63], [10.15, 6.03, 10.34], [7.76, 4.88, 10.36], [8.96, 7.11, 2.53], [7.11, 1.68, 1.21], [7.0, 8.29, 5.0], [0.92, 0.3, 0.24], [10.17, 6.38, 7.22], [6.1, 3.94, 4.96], [8.2, 3.6, 2.78], [5.85, 5.36, 2.84], [2.61, 5.47, 7.62], [9.03, 3.87, 7.73], [8.71, 5.66, 4.97], [2.77, 6.04, 1.65], [6.02, 9.09, 7.92], [9.9, 2.85, 0.18], [4.83, 5.27, 10.07], [4.23, 7.5, 5.98], [1.08, 4.27, 2.39], [10.05, 0.86, 6.26], [4.2, 3.31, 2.23], [9.91, 8.71, 4.69], [1.57, 8.72, 7.2], [3.28, 4.97, 4.55], [9.84, 1.38, 2.39], [3.79, 0.24, 1.02], [6.91, 7.38, 0.01], [2.78, 3.07, 10.18]]}}, "density": {"method": "It's an input.", "g_per_cm3": 2.72}, "pressure": {"method": "The static pressure at that density, in r²SCAN+rVV10 by our DFT code.", "known_error": "It was within 1.5 GPa of VASP's in 19 films. It depends on the quench, and isn't a prediction of a deposited film's stress.", "gpa": -5.8}, "thermal_conductivity": {"method": "Calculated by the harmonic theory of Allen and Feldman, in r²SCAN+rVV10 without spin, by our plane-wave PAW DFT code. That relaxed the cell's atoms again at its volume, to 0.003 eV/Å, and found its force constants by perturbation theory, at 500 eV and the k-point (¼, ¼, ¼). They were interpolated to 4×4×4 wavevectors. The long-ranged forces of the Born charges are left out in this cell, where the filled and empty levels at that k-point, which may be a defect's, lie within 0.5 eV, and the levels there are smeared by 0.05 eV. A mode's diffusivity sums its couplings to the others by the heat flux, and we gave that sum's delta function a Gaussian's standard deviation of 1.8 meV, which is four spacings of the lower half of the modes. The modes have Bose–Einstein statistics, and the structure is frozen at every temperature. Anharmonicity, the long free paths of sound waves, any electrons' heat and a film's interfaces are left out.", "known_error": "It failed its check, and can read far too low. For 17 films of silicon nitride, silicon and carbon at room temperature, it gave a median 0.7 of the measured value, and 0.4 to 1.0 for eight in ten. It told them apart no better than one constant does. Hydrogenated silicon came out at a third of the measured value, and a bulk diamond-like carbon at under a tenth. Three carbon films read 0.8 to 1.5 at room temperature, and 0.4 to 0.9 at 100 K.", "cautions": ["Some of these results are doubtful; see the notes after them."], "at_300_k_w_per_m_k": 1.28, "along_x_y_and_z_at_300_k_w_per_m_k": [1.27, 1.3, 1.28], "by_temperature_w_per_m_k": {"100 K": 0.5, "150 K": 0.809, "200 K": 1.03, "250 K": 1.18, "300 K": 1.28, "400 K": 1.41, "500 K": 1.48, "600 K": 1.52}, "notes_on_the_results": {"cautions": ["In this cell, halving or doubling the Gaussian changes the value at 300 K by 11%.", "In this cell, halving or doubling the Gaussian changes the value at 100 K by 25%."]}}, "run_times": ["r²SCAN+rVV10 relaxation, perturbation theory and Allen–Feldman sums in our DFT code (100 atoms): 375 s on 16 vCPUs (AMD EPYC)."]}